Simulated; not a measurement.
{"formula": "GaAl7O12", "space_group": "R-3", "property": "Bader charges", "method": {"name": "r²SCAN, with Bader's analysis of the density", "program": "our DFT code", "known_error": "In our tests on over 100 crystals, our DFT code's and VASP's mean charges of an element differed by 0.01 e in the median, and by about 0.3 e at most, in perchlorates, where our DFT code's match a calculation with all the electrons."}, "notes": ["Sites are numbered by element in the order of the structure's list, and are given only where an element's atoms differ by 0.05 e or more.", "A Bader charge is not an oxidation state: in a salt it's usually smaller, and in an alloy it also counts how the atoms share the space.", "Our own script averages the atoms' charges, and gives any maximum of the density on a bond between two like atoms of a non-metal or metalloid to those atoms.", "The remaining notes are on the crystal's structure and ground state.", "The gap in r²SCAN is typically 20 to 30% too narrow, by our tests."], "structure": {"cell": {"a": 9.575, "c": 13.056}, "sites": [["Ga", "6c", 0, 0, 0.1435], ["Al", "6c", 0, 0, 0.3511], ["Al", "18f", 0.0017, 0.5011, 0.1475], ["Al", "18f", 0.0024, 0.5004, 0.3514], ["O", "18f", 0.0005, 0.347, 0.7513], ["O", "18f", 0.0025, 0.1565, 0.2523], ["O", "18f", 0.0138, 0.179, 0.5833], ["O", "18f", 0.0139, 0.8276, 0.0815]], "relaxed_in": "r²SCAN", "starting_structure": "an ordered model of a disordered alloy, made by putting other elements into a structure from the Materials Project or the Crystallography Open Database and relaxing it with the learned potential PET-OMat"}, "values": {"mean_charges_e": {"Ga": 2.01, "Al": 2.59, "O": -1.68}, "charges_of_unlike_sites_e": {"O1": -1.72, "O2": -1.65, "O3": -1.73, "O4": -1.61}, "mean_basin_volumes_Å3": {"Ga": 6.8, "Al": 3.2, "O": 12.0}}, "ground_state": {"method": "r²SCAN", "program": "our DFT code", "energy_above_hull_meV_per_atom": 8, "magnetic_order": "none"}, "run_times": {"this_property": ["Our DFT code, r²SCAN single point with Bader charges (40 atoms, 112 k-points): 23 s on 16 vCPUs (Intel Xeon)."]}}